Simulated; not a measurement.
{"formula": "Ba2LaSe3", "space_group": "P-3m1", "property": "orbital make-up of the electronic states", "method": {"name": "r²SCAN+rVV10, with Löwdin's projections of the states", "program": "our DFT code", "known_error": "In our tests on 61 crystals, our DFT code and VASP agreed within 0.05 eV on a centre and 1 point on a share nine times in ten, but another choice of orbitals often changes a share by 10 to 60% of itself, and typically moves a centre by 0.1 eV, or by 0.3 for an early metal's d and 0.7 for a metal's p."}, "notes": ["Our DFT code projects the states on free atoms' orbitals, made orthogonal by Löwdin's method, and our own script averages over energy, so counts and shares are approximate.", "A shell's centre is the mean energy of the middle 80% of its filled states, over all its element's atoms, and its marks are the means around their 10% and 90% points. Its count includes its share of the bonds, so a formally empty shell has one too.", "Energies are from the Fermi level, and states are counted down to −12 eV, or −17 for Ba 5p, La 5d and Se 4p. A shell may have gaps between its marks, so its centre is a mean and needn't be a level. Weight in a distant band can pull a mark far out, and the centre too.", "Densities of states are of both spins, and are converged to about 5%, except beside narrow peaks and in dips. Those at the Fermi level are averaged over about 0.1 eV, so beside a steep edge they take in its tail.", "The rest of the states lies in shells that aren't named, such as most elements' outer s, or in no orbital, as between the atoms. Most metals' empty p shells aren't projected on, so their neighbours' counts and shares take in part of that weight.", "The empty d shell of Ba is projected on for the shares, and not for the counts.", "The d shells of Ba and La are wide enough to take in part of the neighbours' states, so their weight in the filled states and at the Fermi level can be too high.", "The f shell of La is empty in the free atom, so its count is mixed in from other states, and its weight in the filled states and at the Fermi level depends much on the projection.", "These states are calculated without spin–orbit coupling, which would split Ba 5p and Se 4p."], "structure": {"cell": {"a": 4.491, "c": 11.27}, "sites": [["Ba", "2d", "1/3", "2/3", 0.3275], ["La", "1a", 0, 0, 0], ["Se", "1b", 0, 0, 0.5], ["Se", "2d", "1/3", "2/3", 0.8515]], "relaxed_in": "r²SCAN+rVV10", "starting_structure": "a calculated one from the Open Quantum Materials Database"}, "values": {"filled_shells": {"Ba 5p": {"electrons_per_atom": 6.0, "centre_eV": -14.28, "lower_mark_eV": -15.0, "upper_mark_eV": -13.2}, "La 5d": {"electrons_per_atom": 2.1, "centre_eV": null, "lower_mark_eV": null, "upper_mark_eV": -0.2}, "La 4f": {"electrons_per_atom": 0.2, "centre_eV": -3.02, "lower_mark_eV": -4.2, "upper_mark_eV": -0.1}, "Se 4p": {"electrons_per_atom": 5.1, "centre_eV": -3.76, "lower_mark_eV": -4.7, "upper_mark_eV": -3.0}}, "states_at_the_fermi_level_per_eV_per_atom": 0.31, "mean_states_per_eV_per_atom_in_ranges_from_the_fermi_level": {"−1.5 to 0 eV": 0.11, "−0.3 to 0 eV": 0.29, "0 to 0.3 eV": 0.41, "0 to 1.5 eV": 1.62}, "shares_at_the_fermi_level_percent": {"La 5d": 50, "Ba 5d": 31, "La 4f": 8, "Se 4p": 6, "the rest": 5}, "states_at_the_fermi_level_per_eV_per_atom_of_its_element": {"Ba 5d": 0.29, "La 5d": 0.92, "La 4f": 0.15, "Se 4p": 0.038}}, "ground_state": {"method": "r²SCAN+rVV10", "program": "our DFT code", "energy_above_hull_meV_per_atom": 29, "magnetic_order": "none"}, "notes_on_the_results": {"notes": ["Part of La 5d lies far down, among the s bands, which pull its lower mark down to −10.3 eV, and can pull its centre too, which comes out at −3.52 eV, so neither is given as a value.", "Within 1.5 eV of the Fermi level the density of states, per eV and atom and averaged over about 0.1 eV, is highest (4.65) at +1.25 eV. Unaveraged, it is under 0.002, as in a gap or a very light band, from about −2.68 to −0.83 eV."]}, "run_times": {"this_property": ["Our DFT code, r²SCAN+rVV10 single point with density of states, 2 runs (6 atoms, 324 k-points, 1,734-point k-mesh for the density of states): 16 to 21 s each on 16 vCPUs (AMD EPYC).", "Of these, the runs added for the analysis of the shells (methods run: r²SCAN+rVV10) used 4.3 vCPU-minutes.", "Of these, the runs added for the analysis of the Fermi level (methods run: r²SCAN+rVV10) used 5.6 vCPU-minutes.", "A calculation may also rest on runs that weren't added for it."]}}